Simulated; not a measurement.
{"formula": "La5CuS8", "space_group": "I-4", "property": "effective masses", "method": {"name": "r²SCAN without spin–orbit coupling or phonons, as the bare bands' conductivity masses, averaged over each edge's carriers at 300 K", "program": "The DFT code and BoltzTraP2 26.3.1"}, "notes": ["A carrier's mass is the harmonic mean over directions.", "The distance to the next band is the least at one k-point, among the states within 0.1 eV of the edge.", "Values are capped at 50 mₑ. A heavier mass is only rough, and the interpolation's noise can make it far too light.", "Coordinates of k are in the reciprocal axes of the conventional cell.", "The remaining notes are on the crystal's structure and ground state.", "r²SCAN puts Cu's and Ag's filled d levels too high, so such a compound's gap is typically 0.6 to 1.1 eV too narrow, and can close."], "caution": "Some of these results are doubtful; see the notes after them.", "structure": {"cell": {"a": 8.612, "c": 8.863}, "sites": [["La", "2a", 0, 0, 0], ["La", "8g", 0.1329, 0.2497, 0.6167], ["Cu", "2c", 0, 0.5, 0.25], ["S", "8g", 0.062, 0.1955, 0.2934], ["S", "8g", 0.0787, 0.3163, 0.9295]], "relaxed_in": "r²SCAN", "starting_structure": "a calculated one from the Alexandria database"}, "values": {"electron_mass_mₑ": 0.93, "electron_masses_by_direction_mₑ": {"in the ab plane": 0.73, "along c": 2.0}, "electron_density_of_states_mass_mₑ": 0.96, "effective_density_of_conduction_states_at_300_K_per_cm3": 2.3e+19, "conduction_bottom_at": "Γ", "distance_to_the_next_conduction_band_eV": 0.32, "hole_mass_mₑ": 2.0, "hole_masses_by_direction_mₑ": {"in the ab plane": 1.3, "along c": "over 50"}, "hole_density_of_states_mass_mₑ": 4.8, "effective_density_of_valence_states_at_300_K_per_cm3": 2.6e+20, "valence_top_at": "zone-boundary point k = (0.5, 0.5, 0)", "distance_to_the_next_valence_band_eV": 0.61}, "ground_state": {"method": "r²SCAN", "program": "dft", "energy_above_hull_meV_per_atom": 103, "magnetic_order": "none"}, "notes_on_the_results": {"notes": ["Holes, whose edge lies at the zone-boundary point k = (0.5, 0.5, 0): 1.33 mₑ in the ab plane and 120 along c, with a harmonic mean of 1.98. Their density-of-states mass, with all bands and valleys, is 4.78 mₑ. At the edge's own wavevector, the next band lies 0.71 eV lower. Among the states within 0.1 eV of the edge, that vertical distance falls to about 0.61 eV.", "The gap of these bands, 1.14 eV, is well under HSE06's with spin–orbit coupling, 1.99, so their edges may be other states than the real ones, or have other shapes."], "on_the_method": {"known_error": "These bands' gap is far from HSE06's, which our tests don't cover, and a light band's mass can then be off by a factor of two or more."}}, "run_times": {"this_property": ["r²SCAN single point with band energies (14 atoms, 3×3×3 k-mesh, bands at 32 k-points): 22 s on 4 vCPUs (AMD EPYC).", "r²SCAN single point with band energies, 4 runs (14 atoms, 3×3×3 k-mesh): from 30 s (bands at 256 k-points) to 42 s (bands at 320 k-points) on 16 vCPUs (AMD EPYC), summing to 2.4 min.", "BoltzTraP2, band interpolation and Boltzmann transport (14 atoms, 3 bands, 465 irreducible k-points): 4 s on 4 vCPUs (AMD EPYC).", "Together these used 40 vCPU-minutes."]}}